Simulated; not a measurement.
{"formula": "Cu2ZnSiTe3S", "space_group": "Cm", "property": "point defect", "of": {"defect": "S vacancy"}, "method": {"name": "HSE06 supercell at one k-point, with the atoms held where r²SCAN left them after a search in PBEsol, and corrected for its size", "program": "VASP 6.6.1, with our DFT code for the band gap and the permittivities, and pydefect 0.10.1 for the correction", "known_error": "Seven anion vacancies' levels were 0.5 eV from measured ones on average."}, "notes": ["Charges from +2 to 0 were calculated, in a supercell of 48 atoms whose images lie 10.8 Å apart. There, at one mean-value k-point, away from Γ, VASP relaxed seven defect structures with PBEsol, and then, with r²SCAN, the best at each charge that the defect held. A relaxation stops, often at its first step in the second functional, once it is predicted to gain under 4 meV more in the first or 8 meV in the second, and that gain is counted. One that runs out of steps may have up to 50 meV left. The size correction (after Kumagai and Oba) uses a static permittivity of 11.8 to 12.3 by axis.", "The remaining notes are on the crystal's structure and ground state.", "r²SCAN puts Cu's and Ag's filled d levels too high, so such a compound's gap is typically 0.6 to 1.1 eV too narrow, and can close."], "caution": "Some of these results are doubtful; see the notes after them.", "structure": {"cell": {"a": 8.15, "b": 8.236, "c": 7.008, "beta": 124.71}, "sites": [["Cu", "4b", 0, 0.2234, 0], ["Zn", "2a", 0.4683, 0, 0.4627], ["Si", "2a", 0.0046, 0, 0.4626], ["Te", "2a", 0.6222, 0, 0.2084], ["Te", "4b", 0.12, 0.2422, 0.7334], ["S", "2a", 0.1074, 0, 0.2331]], "relaxed_in": "r²SCAN", "starting_structure": "a calculated one from the Open Quantum Materials Database"}, "values": {"host_band_gap_eV": 1.11, "stable_charges": null, "transition_levels": null}, "ground_state": {"method": "r²SCAN", "program": "our DFT code", "energy_above_hull_meV_per_atom": 48, "magnetic_order": "none"}, "notes_on_the_results": {"notes": ["VASP then ran HSE06 on one of the defect's structures and on the perfect cell, with the atoms held. Those are the states that were stable in r²SCAN or might become so, and the hybrid hasn't tested any other charge. The valence-band top is the perfect cell's highest level, moved by r²SCAN's step from its k-point to the true top, and the gap of 1.1 eV is HSE06's by our DFT code. These values leave out spin–orbit coupling, which narrows the ground state's gap by 0.06 eV.", "The study in r²SCAN has these doubts. A separate search, for the crystal's doping limits, found this defect lower, with a formation energy at the valence-band top of 3.61 eV at a charge of −2. So which charges are stable isn't settled, nor is any level or energy that this undercuts. The hybrid ran only on its structures, so a level beside a charge of −2 isn't settled here either.", "The defect seems to be neutral at every Fermi level, with no level found in the gap. No positive state was found to be stable in the gap. No negative state was found to be stable in the gap.", "Counting from the valence-band top, the study from r²SCAN's energies, in the same gap, has no level in the gap.", "At a charge of 0, its nearest Si (at first 2.20 Å away) moves about 0.4 Å inwards, its 2 nearest Cu (at first 2.28 Å away) move about 0.55 Å outwards, and its nearest Zn (at first 2.42 Å away) moves about 0.85 Å outwards.", "No run was made at a negative charge, since the search stops where PBEsol shows no level of the defect's own for more electrons, so such a state isn't ruled out."]}, "run_times": {"this_property": ["Our DFT code, r²SCAN single point (8 atoms, 60 k-points): 8 s on 4 vCPUs (Intel Xeon 6975P-C).", "Our DFT code, HSE06 single point with band energies (8 atoms, 75 k-points, bands at 3 k-points): 1.8 min on 16 vCPUs (AMD EPYC).", "Our DFT code, r²SCAN single point with band energies (8 atoms, 100 k-points, bands at 4 k-points): 17 s on 4 vCPUs (Intel Xeon Platinum 8488C).", "Our DFT code, r²SCAN DFPT Γ-point phonons, permittivity and Born charges with their ground state (8 atoms, 200 k-points, further k-points of its own for the field's response): 2.2 min on 16 vCPUs (AMD EPYC).", "pydefect, finite-size charge corrections, 5 runs: 2 to 4 s each on 4 vCPUs (AMD EPYC), summing to 16 s.", "Its runs, timed or not, include those on the perfect crystal, and the semilocal search for the defect's structures."]}}